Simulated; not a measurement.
{"formula": "In5Ti2Cl12", "space_group": "C2/m", "property": "altermagnetism and spin splitting", "method": {"name": "r²SCAN+U+rVV10 (U = 1.4 eV on Ti)", "program": "dft", "known_error": "Its classing of a given order agreed with a second analysis for all 137 antiferromagnets in our tests, so it is as sure as the calculated order and structure."}, "notes": ["In the calculated order, spins are opposed in all of the Ti–Ti pairs at 3.50 Å and in none at 3.78 Å. The real crystal's pattern can be another.", "The remaining notes are on the crystal's structure and ground state.", "In our tests on five chlorides and bromides, the gap in r²SCAN with a U was up to 1.5 eV too narrow.", "r²SCAN+U+rVV10 can choose the wrong magnetic order, or give one to a crystal that really has none.", "A U can give moments to a compound with one d electron that really has none, as it does the metal SrVO₃, and VO₂, whose ions really pair."], "caution": "The crystal's structure or ground state is in some doubt; see the notes after the results.", "structure": {"cell": {"a": 15.644, "b": 7.279, "c": 8.769, "beta": 92.74}, "sites": [["In", "2a", 0, 0, 0], ["In", "4i", 0.2879, 0, 0.1954], ["In", "4i", 0.2715, 0, 0.7563], ["Ti", "4h", 0, 0.2593, 0.5], ["Cl", "4i", -0.021, 0, 0.3136], ["Cl", "4i", 0.5145, 0, 0.6984], ["Cl", "8j", 0.1473, 0.2493, 0.4714], ["Cl", "8j", 0.1302, 0.2479, 0.0221]], "relaxed_in": "r²SCAN+U+rVV10 (U = 1.4 eV on Ti)", "starting_structure": "a calculated one from the Alexandria database"}, "values": {"is_altermagnet": false, "largest_spin_moment_within_a_sphere_μB": 0.79}, "ground_state": {"method": "r²SCAN+U+rVV10", "program": "dft", "energy_above_hull_meV_per_atom": 54, "magnetic_order": "antiferromagnetic"}, "notes_on_the_results": {"notes": ["It isn't an altermagnet, since a translation takes one spin's atoms to the other's, which makes the two spins' bands the same at every k-point. None of the orders that were searched is one.", "The remaining notes are on the crystal's structure and ground state.", "The crystal's relaxation moved far from the starting structure."]}}